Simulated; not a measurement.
{"fragment": "SiH3", "formula": "SiH3", "face": "NiSi₂(111)", "about": "Part of a network of reactions for the thermal atomic layer deposition of NiSi2 on itself. The slab was cut from the crystal at rev-vdW-DF2's lattice (a = 5.437 Å), and is 10.9 Å thick, with its lowest 50% of atoms held and Si outermost. In rev-vdW-DF2 it had the lowest surface energy of 18 endings of 9 low-index faces that aren't polar, each in its smallest cell, at chemical potentials midway between those of the film's equilibria with its two neighbouring solids. In rev-vdW-DF2's tests of this slab with Cl, CO and an adatom, a finer k-mesh than the energies' moved an energy of adsorption by up to 0.02 eV (2.5%), a wider cell (where the site was the same) by 0.009 eV (1.1%), and more held layers by 0.01 eV (1.2%), where the percentages are of those energies' mean size.", "method": "Plane-wave PAW DFT. rev-vdW-DF2 made the structures and vibrations, from starts that learned potentials proposed, and r²SCAN+rVV10, optB88-vdW and RPBE are single points on those structures. optB88-vdW is close kin to rev-vdW-DF2, so their agreement shows little, and RPBE has no dispersion, so it binds large fragments too weakly. A star marks what is adsorbed. Each fragment is alone in its cell on a clean face, where a film that grows is crowded and rough. Energies are electronic, with no zero-point energy unless they say so. The slab is Ni36Si72, with its lowest 54 atoms held, in a cell of 1.15 nm² by 27.5 Å, with a dipole correction. Its k-mesh is 2×2 shifted for structures and 3×3 shifted for energies, which are extrapolated from a Gaussian smearing of 0.2 eV. Each energy had a search for lower electronic states. rev-vdW-DF2's also tested for a magnet, and the other methods have spin only where it found one. Free molecules and solids were relaxed in rev-vdW-DF2 too, in cells and meshes of their own, and each method has one cutoff for them and the slab. Atoms count as bonded within 1.22 times the sum of their covalent radii plus 0.1 Å, and hollows of different stacking aren't told apart. Wavenumbers are with the slab held still, so by the reduced mass the stretch of a bond to one of its atoms is too low, by up to about half where that atom is much the lighter.", "search": "The learned potential PET-MAD relaxed 32 starts, which were made by docking it at random sites. It then tried 16 changes to the lowest. Another learned potential relaxed 96 more starts. DFT relaxed 2 of the proposed structures.", "known_errors": ["Against 9 binding energies of H, O and small molecules on Ru, Rh and Ir, derived from measurements, the mean absolute error was 0.33 eV (29% of the mean size) in rev-vdW-DF2, 0.49 (43%) in r²SCAN+rVV10, 0.33 (29%) in optB88-vdW and 0.29 (25%) in RPBE. In rev-vdW-DF2, all of them were too strong. RPBE's error is mostly that of NH₃ and two alkanes, which it binds too weakly or not at all. In rev-vdW-DF2, 7 differences between them of over 0.2 eV (0.61 on average) were 25% off, and 100% had the right sign. So rev-vdW-DF2 missed our pass mark (0.2 eV and 25%, with differences under 50% off and 85% right in sign). Trends between faces are barely tested. No measured case had a halogen, a precursor or a large ligand, or was on Mo or a compound.", "A random 75 early fragments were searched again, about three times as hard and from another seed. In rev-vdW-DF2 that found a state over 0.1 eV lower (3% of a mean formation energy) in 6 of them, by at most 0.8 eV. The larger ones among them had had about 50 to 65 starts on PET-MAD, where later ones have 112."], "formation_energy_eV": {"reaction": "SiH4(g) → SiH3* + 0.5 H2(g)", "rev-vdW-DF2": -0.65, "r²SCAN+rVV10": -0.75, "optB88-vdW": -0.67, "RPBE": -0.29, "range": "0.46 eV, 78% of their mean size (0.10 eV without RPBE)", "signs": "agree"}, "in_rev-vdW-DF2": {"bonded": "Si to 1 Si", "bonds_to_the_slab_Å": {"Si1–Si(s)": [2.34]}, "own_bonds_Å": {"Si1–H2": 1.5, "Si1–H3": 1.5, "Si1–H4": 1.5}, "bader_charge_e": 0.1, "bader_charges_e": {"Si1": 2.03, "H2": -0.64, "H3": -0.64, "H4": -0.64}, "work_function_eV": {"clean": 4.74, "with_it": 4.71}, "largest_move_of_a_slab_atom_Å": 0.04, "wavenumbers_cm-1": "50 52 169 285 471 472 819 895 895 2120 2141 2141", "structure_Å": "Si1 0.00 0.00 2.33; H2 -0.01 1.42 2.80; H3 1.22 -0.70 2.84; H4 -1.23 -0.70 2.81; Si(s) 0.03 -0.02 -0.01"}, "run_times": ["a search for a fragment's poses with the learned potential PET-MAD (112 atoms): 227 s on 16 vCPUs (AMD EPYC).", "relaxations with a learned potential, and not DFT (112 atoms): 12 s on one shared H100.", "rev-vdW-DF2 relaxation of a slab, 3 runs (108 to 112 atoms): 33 to 174 s each on 16 vCPUs (AMD EPYC).", "rev-vdW-DF2 single point on a slab, with a search for lower electronic states, 3 runs (108 to 112 atoms): 26 to 411 s each on 16 vCPUs (AMD EPYC).", "r²SCAN+rVV10 single point on a slab, with a search for lower electronic states, 2 runs (108 to 112 atoms): 128 to 326 s each on 16 vCPUs (AMD EPYC).", "optB88-vdW single point on a slab, with a search for lower electronic states, 2 runs (108 to 112 atoms): 47 to 76 s each on 16 vCPUs (AMD EPYC).", "RPBE single point on a slab, with a search for lower electronic states, 2 runs (108 to 112 atoms): 45 to 58 s each on 16 vCPUs (AMD EPYC).", "rev-vdW-DF2 force constants of an adsorbate by finite differences in the DFT code (112 atoms): 457 s on 16 vCPUs (AMD EPYC)."]}